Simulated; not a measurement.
{"formula": "CsAl(NH2)4", "space_group": "P4/n", "property": "lattice thermal conductivity", "of": {"temperature_K": 300}, "method": {"name": "the phonons' Boltzmann equation with three-phonon, four-phonon and isotope scattering, and wave-like tunnelling between branches, on forces from r²SCAN+rVV10", "program": "The DFT code, phono3py 4.13 and FourPhonon 1.3, with our own scripts for the force constants", "known_error": "In our tests near 300 K, some in PBEsol, crystals that were too anharmonic for this method or had imaginary modes came out at 0.3 to 4 times the measured value."}, "notes": ["Wavevectors q are in the reciprocal axes of the conventional cell.", "The remaining notes are on the crystal's structure and ground state.", "The gap in r²SCAN+rVV10 is typically 20 to 30% too narrow, by our tests."], "caution": "Some of these results are doubtful; see the notes after them.", "values": {"conductivity_W_per_m_K": null}, "structure": {"origin_choice": 2, "cell": {"a": 7.392, "c": 5.208}, "sites": [["Cs", "2c", 0.25, 0.25, 0.2486], ["Al", "2a", 0.25, 0.75, 0], ["N", "8g", 0.0763, 0.6696, 0.2284], ["H", "8g", 0.0341, 0.4101, 0.7958], ["H", "8g", 0.0702, 0.7279, 0.4043]], "relaxed_in": "r²SCAN+rVV10", "starting_structure": "a calculated one from the Materials Project"}, "ground_state": {"method": "r²SCAN+rVV10", "program": "dft", "energy_above_hull_meV_per_atom": 0, "magnetic_order": "none"}, "notes_on_the_results": {"notes": ["The conductivity isn't settled, since at 300 K the calculated widths of its phonons are on average 86.4% of their frequencies, counting none as over 100%, and we trust this perturbation theory only up to 8%. Without four-phonon scattering, whose calculated rates are unsure once they are so high, the mean width would be 12.1%. The fitted force constants give no imaginary phonon.", "The solution itself came to 2.83 W/(m K), as a mean over directions. That and the figures below may be far off, and count as no values. In our tests, crystals that were too anharmonic mostly came out at 0.4 to 0.9 times their measured conductivities, but CuI at 4 times. The force constants were fitted to the forces in 50 randomly displaced supercells, with Born charges found by perturbation theory with r²SCAN.", "By direction, the solution came to 2.42 W/(m K) in the plane of a and b, and 3.64 along c.", "The heat capacity is 2.09 MJ/(m³ K). In displacements as large as classical thermal motion's, the cubic forces are 19% of the harmonic ones. The strongest bonds set that figure, which says little of a loosely held atom. Over all the modes, most of which carry little heat, the phonons' widths are on average 86.4% of their frequencies, and would be 12.1% without four-phonon scattering. Four-phonon collisions make 73% of the scattering of those that carry the heat.", "Half of the heat is carried by phonons below 26 cm⁻¹, and nine tenths below 46, in a spectrum that reaches 3556 and whose widest gap runs from 1607 to 3457. Half is carried by free paths of over 3.5 nm, in modes that hold 0.31% of the heat capacity. Half is carried by phonons that are faster than 2.0 km/s, and half by those that live longer than 1.5 ps. These medians follow whichever modes still carry the heat, so more scattering can raise them.", "By frequency, 25% of the heat is carried below 20 cm⁻¹, and from there, in steps of 10 cm⁻¹, the shares are 35, 27, 6, 2, 0, 0 and 1%, with 5% above 90. By branch, counted from the lowest at each wavevector, the first 6 carry 34, 39, 19, 1, 1 and 0%, and the other 78 together 6%.", "These are the 8 modes with the largest shares of the heat on this mesh of 225 wavevectors, each with its number of equivalent wavevectors, its frequency, speed and lifetime, and their joint share: branch 1 at q = (1/5, 0, 0), ×4, 19 cm⁻¹, 2.0 km/s, 4.4 ps, 10.0%; branch 2 at q = (1/5, 0, 0), ×4, 20 cm⁻¹, 2.4 km/s, 3.0 ps, 9.3%; branch 1 at q = (1/5, 0, 1/9), ×8, 20 cm⁻¹, 1.7 km/s, 3.7 ps, 8.9%; branch 2 at q = (1/5, 1/5, 0), ×4, 27 cm⁻¹, 1.9 km/s, 5.0 ps, 8.5%; branch 3 at q = (1/5, 0, 0), ×4, 32 cm⁻¹, 3.3 km/s, 1.2 ps, 7.1%; branch 2 at q = (1/5, 0, 1/9), ×8, 26 cm⁻¹, 2.1 km/s, 1.6 ps, 6.1%; branch 3 at q = (1/5, 0, 1/9), ×8, 39 cm⁻¹, 2.8 km/s, 0.69 ps, 4.6%; branch 2 at q = (1/5, 1/5, 1/9), ×8, 30 cm⁻¹, 2.2 km/s, 1.2 ps, 4.5%. The modes nearest Γ also stand for the longer waves that the mesh misses, so their shares, and those of the lowest frequencies, depend on the mesh. The four-phonon rates are sampled at random, so the lifetime and share of a mode that is scattered mostly that way can be far off.", "It would be 14% higher without four-phonon scattering, the same with one isotope of each element, and the same by relaxation times. Tunnelling between modes gives 97% of it, or 2.7 W/(m K), which is left out of the shares of the heat above. In grains of 100 nm, whose walls scatter every phonon, it is 2.82 W/(m K), or 100% as much. Of the heat in those grains, tunnelling aside, half is carried below 26 cm⁻¹ and nine tenths below 46, and the lowest three branches carry 92%. With the bulk crystal's tunnelling, the conductivity within such a grain is 2.42 W/(m K) along a, 2.42 along b and 3.63 along c. Tunnelling isn't calculated again for the mean values without four-phonon scattering, with one isotope of each element and in grains, but is held at 2.7 W/(m K).", "By the fitted force constants, the lowest optical mode at Γ is 50 cm⁻¹, moving the atoms mostly perpendicular to c, with 89% of its kinetic energy on Cs; and the lowest mode of the waves that double the cell, at A, is 36 cm⁻¹, moving the atoms mostly along c, with 93% of its kinetic energy on Cs. Under 40 cm⁻¹ the fit can be off by tens of cm⁻¹, and can hide a weak instability.", "At 300 K its phonons are strongly damped. Heat then also shifts their frequencies, which is left out, and can change the value by a third or more. The widths and the four-phonon share may be too high, and the conductivity too low, since the crystal has stiff bonds, with phonons up to 3556 cm⁻¹, and where such bonds swing, as in a molecular ion, this method can overstate four-phonon scattering. Hydrogen's zero-point motion is large, and its effect on the force constants is left out. In our test, r²SCAN gave LiH 1.5 times its measured conductivity, and NaH 3 times a pressed pellet's.", "A separate calculation of its harmonic spectrum, by frozen waves, found no imaginary mode at its own wavevectors."]}, "run_times": {"this_property": ["Drawing of randomly displaced supercells: 2 s on 4 vCPUs (AMD EPYC).", "r²SCAN+rVV10 single point, 54 runs: from 5 s (84 atoms, 4 k-points) to 19 s (140 atoms, 2×2×2 k-mesh) on 16 vCPUs (AMD EPYC), summing to 9.1 min.", "r²SCAN DFPT permittivity and Born charges with their ground state (28 atoms, 45 k-points, further k-points of its own for the field's response): 12 s on 16 vCPUs (AMD EPYC).", "phono3py and FourPhonon, phonon Boltzmann transport with three-phonon scattering and randomly sampled four-phonon processes, after a fit of force constants to given forces (28 atoms, 225 three-phonon q-points): 3.9 min on 16 vCPUs (AMD EPYC).", "Together these used 3.5 vCPU-hours."]}}